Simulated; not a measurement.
{"formula": "Ca2Sb", "space_group": "P4/nmm", "property": "band gap", "method": {"name": "HSE06, without phonons or spin–orbit coupling", "program": "dft", "known_error": "In our tests HSE06 closed several narrow gaps, of up to 0.3 eV, and an optical one of 0.75 eV. A zero can also be false where the real crystal has a lower symmetry."}, "caution": "The crystal's structure or ground state is in some doubt; see the notes after the results.", "structure": {"origin_choice": 2, "cell": {"a": 4.676, "c": 8.452}, "sites": [["Ca", "2a", 0.75, 0.25, 0], ["Ca", "2c", 0.25, 0.25, 0.354], ["Sb", "2c", 0.25, 0.25, 0.7303]], "relaxed_in": "r²SCAN+rVV10", "starting_structure": "a calculated one from the Alexandria database"}, "values": {"band_gap_eV": 0.0, "sizes_of_the_largest_moments_within_atomic_spheres_μB": {"Ca": 0.23}}, "ground_state": {"method": "r²SCAN+rVV10", "program": "dft", "energy_above_hull_meV_per_atom": 57, "band_gap_eV": 0.0, "band_gap_with_spin_orbit_eV": 0.0, "magnetic_order": "ferromagnetic", "kind_of_order_is_decided_in_this_method": false}, "notes_on_the_results": {"notes": ["It isn't counted as a half-metal in HSE06: the minority spin has a gap of 1.66 eV, but the Fermi level lies at or beyond its upper edge.", "The remaining notes are on the crystal's structure and ground state.", "The crystal lies 57 meV per atom above another structure of this formula, one from the Materials Project in space group I4/mmm.", "The magnetic order is undecided, since the lowest states are too close to rank with confidence. DFT often gives a metal weak moments that the real one lacks, so this one's may not be real."]}, "run_times": {"this_property": ["HSE06 single point with band energies (6 atoms, 72 k-points, bands at 2 k-points, spin-polarised): 42 s on 16 vCPUs (Intel Xeon)."]}}